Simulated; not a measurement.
{"formula": "C12H14N2OS", "space_group": "P-1", "property": "orbital make-up of the electronic states", "method": {"name": "r²SCAN+rVV10, with Löwdin's projections of the states", "program": "our DFT code", "known_error": "In our tests on 61 crystals, our DFT code and VASP agreed within 0.05 eV on a centre and 1 point on a share nine times in ten, but another choice of orbitals often changes a share by 10 to 60% of itself, and typically moves a centre by 0.1 eV, or by 0.3 for an early metal's d and 0.7 for a metal's p."}, "notes": ["Our DFT code projects the states on free atoms' orbitals, made orthogonal by Löwdin's method, and our own script averages over energy, so counts and shares are approximate.", "A shell's centre is the mean energy of the middle 80% of its filled states, over all its element's atoms, and its marks are the means around their 10% and 90% points. Its count includes its share of the bonds, so a formally empty shell has one too.", "Energies are from the valence-band top, and states are counted down to −12 eV. A shell may have gaps between its marks, so its centre is a mean and needn't be a level. Weight in a distant band can pull a mark far out, and the centre too.", "The shares of the highest filled and the lowest empty state are means over any states that are degenerate with them. Those within 0.3 eV can differ, since a flatter band nearby can outweigh that state.", "The rest of the states lies in shells that aren't named, such as most elements' outer s, or in no orbital, as between the atoms.", "The remaining notes are on the crystal's structure and ground state.", "In a crystal of molecules, the gap in r²SCAN+rVV10 was typically 35 to 45% narrower than by G₀W₀ in our tests."], "caution": "Some of these results are doubtful; see the notes after them.", "values": {"filled_shells": {"C 2p": {"electrons_per_atom": 2.7, "centre_eV": -5.03, "lower_mark_eV": -8.9, "upper_mark_eV": -1.5}, "H 1s": {"electrons_per_atom": 0.6, "centre_eV": -5.43, "lower_mark_eV": -9.6, "upper_mark_eV": -2.9}, "O 2p": {"electrons_per_atom": 4.6, "centre_eV": -4.02, "lower_mark_eV": -7.6, "upper_mark_eV": -1.6}, "N 2p": {"electrons_per_atom": 3.5, "centre_eV": -4.93, "lower_mark_eV": -10.1, "upper_mark_eV": -1.0}, "S 3p": {"electrons_per_atom": 3.9, "centre_eV": -3.15, "lower_mark_eV": -7.4, "upper_mark_eV": -0.6}}, "shares_within_0.3_eV_of_the_valence_band_top_percent": {"C 2p": 68, "N 2p": 17, "S 3p": 5, "H 1s": 5, "the rest": 4}, "shares_within_0.3_eV_of_the_conduction_band_bottom_percent": {"C 2p": 54, "N 2p": 17, "O 2p": 14, "S 3p": 4, "H 1s": 4, "the rest": 7}, "shares_of_the_highest_filled_state_percent": {"C 2p": 69, "N 2p": 17, "S 3p": 5, "H 1s": 4, "the rest": 4}, "shares_of_the_lowest_empty_state_percent": {"C 2p": 54, "O 2p": 15, "N 2p": 15, "H 1s": 4, "S 3p": 3, "the rest": 7}}, "structure": {"cell": {"a": 7.263, "b": 8.921, "c": 9.35, "alpha": 111.36, "beta": 88.86, "gamma": 101.46}, "sites": [["C", "2i", 0.0343, 0.322, 0.0498], ["C", "2i", 0.068, 0.7964, 0.1007], ["C", "2i", 0.2309, 0.3958, 0.026], ["C", "2i", 0.2351, 0.3475, 0.5112], ["C", "2i", 0.2652, 0.9008, 0.4768], ["C", "2i", 0.2574, 0.6306, 0.5049], ["C", "2i", 0.2822, 0.1265, 0.8454], ["C", "2i", 0.2861, 0.5314, 0.5847], ["C", "2i", 0.2992, 0.8024, 0.5703], ["C", "2i", 0.367, 0.6092, 0.7344], ["C", "2i", 0.3722, 0.8771, 0.7238], ["C", "2i", 0.4106, 0.7794, 0.8026], ["H", "2i", 0.0392, 0.5779, 0.8954], ["H", "2i", 0.0399, 0.2588, 0.1301], ["H", "2i", 0.075, 0.735, 0.1815], ["H", "2i", 0.103, 0.3076, 0.4416], ["H", "2i", 0.1147, 0.8965, 0.4626], ["H", "2i", 0.2123, 0.8487, 0.0842], ["H", "2i", 0.1998, 0.573, 0.3865], ["H", "2i", 0.2193, 0.2912, 0.5981], ["H", "2i", 0.3183, 0.852, 0.3625], ["H", "2i", 0.3344, 1.0297, 0.5303], ["H", "2i", 0.3437, 0.2984, 0.4361], ["H", "2i", 0.3958, 0.5353, 0.798], ["H", "2i", 0.4697, 0.3489, 0.9159], ["H", "2i", 0.4709, 0.8397, 0.9198], ["O", "2i", 0.3021, 0.5418, 0.0963], ["N", "2i", 0.3309, 0.2963, 0.9224], ["N", "2i", 0.4159, 0.049, 0.8022], ["S", "2i", 0.0431, 0.0296, 0.8115]], "relaxed_in": "r²SCAN+rVV10", "starting_structure": "a measured one from the Crystallography Open Database"}, "ground_state": {"method": "r²SCAN+rVV10", "program": "our DFT code", "energy_above_hull_meV_per_atom": 157, "magnetic_order": "none"}, "notes_on_the_results": {"notes": ["What a shell has below the lowest energy that is counted, as in the 2s bands of N, O and F, is left out, so its count can be short. That limit may run through a band here, so the marks and centres of N 2p may depend on it.", "The remaining notes are on the crystal's structure and ground state.", "Its volume ends 8% smaller and its cell's c ends 7% shorter than in the measured structure from which it began. The calculation leaves out thermal and zero-point expansion."]}, "run_times": {"this_property": ["Our DFT code, r²SCAN+rVV10 single point with density of states (60 atoms, 36 k-points, 392-point k-mesh for the density of states): 72 s on 16 vCPUs (AMD EPYC)."]}}